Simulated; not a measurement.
{"formula": "Ag6Zn3F14", "space_group": "P3", "property": "orbital make-up of the electronic states", "method": {"name": "r²SCAN, with Löwdin's projections of the states", "program": "our DFT code", "known_error": "In our tests on 61 crystals, our DFT code and VASP agreed within 0.05 eV on a centre and 1 point on a share nine times in ten, but another choice of orbitals often changes a share by 10 to 60% of itself, and typically moves a centre by 0.1 eV, or by 0.3 for an early metal's d and 0.7 for a metal's p."}, "notes": ["Our DFT code projects the states on free atoms' orbitals, made orthogonal by Löwdin's method, and our own script averages over energy, so counts and shares are approximate.", "A shell's centre is the mean energy of the middle 80% of its filled states, over all its element's atoms, and its marks are the means around their 10% and 90% points. Its count includes its share of the bonds, so a formally empty shell has one too.", "What a shell has below the lowest energy that is counted, as in the 2s bands of N, O and F, is left out, so its count can be short.", "In our tests against measurement (in arXiv:1505.05245 and arXiv:2007.11150), r²SCAN put the d states of Zn and Cd 1.6 to 3.2 eV too high.", "Energies are from the valence-band top, and states are counted down to −12 eV, or −17 for Zn 3d. A shell may have gaps between its marks, so its centre is a mean and needn't be a level. Weight in a distant band can pull a mark far out, and the centre too.", "The shares of the highest filled and the lowest empty state are means over any states that are degenerate with them. Those within 0.3 eV can differ, since a flatter band nearby can outweigh that state.", "The rest of the states lies in shells that aren't named, such as most elements' outer s, or in no orbital, as between the atoms. Most metals' empty p shells aren't projected on, so their neighbours' counts and shares take in part of that weight.", "The remaining notes are on the crystal's structure and ground state.", "r²SCAN can choose the wrong magnetic order, or give one to a crystal that really has none."], "caution": "The crystal's structure or ground state is in some doubt; see the notes after the results.", "structure": {"cell": {"a": 8.191, "c": 5.276}, "sites": [["Ag", "3d", 0.028, 0.4634, 0], ["Ag", "3d", 0.3033, 0.2124, 0.4472], ["Zn", "1a", 0, 0, 0.9923], ["Zn", "1b", "1/3", "2/3", 0.543], ["Zn", "1c", "2/3", "1/3", 0.7037], ["F", "1a", 0, 0, 0.6382], ["F", "1b", "1/3", "2/3", 0.1806], ["F", "3d", 0.0836, 0.2327, 0.1765], ["F", "3d", 0.1838, 0.7577, 0.6972], ["F", "3d", 0.4378, 0.2513, 0.9289], ["F", "3d", 0.5152, 0.1071, 0.4732]], "relaxed_in": "r²SCAN", "starting_structure": "a calculated one from the Alexandria database"}, "values": {"filled_shells": {"Ag 4d": {"electrons_per_atom": 9.7, "centre_eV": -1.19, "lower_mark_eV": -3.5, "upper_mark_eV": -0.3}, "Zn 3d": {"electrons_per_atom": 9.9, "centre_eV": -4.18, "lower_mark_eV": -5.5, "upper_mark_eV": -2.0}, "F 2p": {"electrons_per_atom": 5.7, "centre_eV": -3.54, "lower_mark_eV": -5.4, "upper_mark_eV": -1.1}}, "shares_within_0.3_eV_of_the_valence_band_top_percent": {"Ag 4d": 69, "F 2p": 29, "Zn 3d": 1, "the rest": 1}, "shares_within_0.3_eV_of_the_conduction_band_bottom_percent": {"Ag 4d": 68, "F 2p": 31, "the rest": 1}, "shares_of_the_highest_filled_state_percent": {"Ag 4d": 69, "F 2p": 29, "Zn 3d": 1, "the rest": 1}, "shares_of_the_lowest_empty_state_percent": {"Ag 4d": 70, "F 2p": 28, "the rest": 2}}, "ground_state": {"method": "r²SCAN", "program": "our DFT code", "energy_above_hull_meV_per_atom": 74, "magnetic_order": "ferrimagnetic", "kind_of_order_is_decided_in_this_method": false}, "notes_on_the_results": {"notes": ["The remaining notes are on the crystal's structure and ground state.", "The magnetic order is undecided, since the lowest states are too close to rank with confidence.", "In r²SCAN, a gap as narrow as this crystal's is often half the real one, or less."]}, "run_times": {"this_property": ["Our DFT code, r²SCAN single point with density of states (23 atoms, 96 k-points, 704-point k-mesh for the density of states, spin-polarised): 2.6 min on 16 vCPUs (AMD EPYC)."]}}